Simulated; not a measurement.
{"material": "I4/mmm ZrH₂(101) on Pm-3m LaCd(100)", "family": "joints between two conductors", "design": {"substrate": "LaCd", "film": "ZrH2", "fit": 1}, "method": "One abrupt interface between two stoichiometric slabs in vacuum, at 0 K, with the film strained to the substrate. Indices are on the axes of each space group's standard setting. Each crystal was relaxed beforehand in r²SCAN+rVV10 in VASP. The learned potential PET-MAD ranked its faces and endings, and with D3 chose the arrangement, and but for magnetic metals and some other magnets set the film's thinning and inner displacements and each slab's far face, which DFT holds as they are. r²SCAN+rVV10 in our DFT code (PAW, 480 eV, dipole correction) relaxed up to 6 Å on each side of the interface, and the same atoms of each slab alone, for up to three pairs of endings. The values are those of the pair with the highest work of separation less the cost of its two cuts, which is the potential's less what the bare slabs gain in DFT.", "check_against_measurements": {"summary": "The works were compared with published values for 30 pairs. The 6 pairs of solid elements, whose values rest on estimated surface energies, were 0.27 J/m² off (root mean square), but the 24 of a metal on a carbide, nitride or boride, mostly measured as liquid drops and then raised by 28% (the median by which the solid metals' calculated surface energies exceed their liquids' measured surface tensions), were 1.3 J/m² too high on average, and their differences hardly beat predicting none (1.15 against 1.26 J/m²). The work functions of 41 faces, nearly all of elements, were 0.31 eV off, and 0.11 eV too low on average. Works between other compounds, and the distance, are unchecked. About a fifth of the library was added after this comparison: most of its magnets, ordered alloys and semimetals, every crystal of over 24 atoms, and those with Pr, Nd or a noble gas.", "properties": {"work of separation": {"bar": "missed, with an error in a change of 1.18 J/m², against a bar of 0.45 and 1.44 for predicting no change", "least_change_taken_as_resolved": "1.45 J/m²"}, "contact potential": {"bar": "missed, with an error in a change of 0.41 eV, against a bar of 0.30 and 0.82 for predicting no change", "least_change_taken_as_resolved": "0.45 eV"}}}, "warnings": ["Nothing tests how far the two crystals would react in time, or whether this interface could be grown. Other faces, endings or oxygen contents can give very different values."], "substrate": {"formula": "LaCd", "space_group": "Pm-3m", "lattice_lengths_A": [3.905, 3.905, 3.905], "face": "(100)", "cells_in_the_ending": 1, "outer_planes_before_relaxing": "La, Cd at 2.0 Å", "on_the_relaxed_bare_face": "each element's outermost atom lies at a depth of 0.0 Å for La and 1.7 Å for Cd", "bare_work_function_eV": 2.86}, "film": {"formula": "ZrH2", "space_group": "I4/mmm", "lattice_lengths_A": [3.508, 3.508, 4.443], "face": "(101)", "cells_in_the_ending": 1, "outer_planes_before_relaxing": "H, Zr at 0.7 Å, H at 1.4 Å, H at 2.8 Å", "on_the_relaxed_bare_face": "each element's outermost atom lies at a depth of 0.0 Å for H and 0.9 Å for Zr", "note": "The lattice lengths are the unstrained crystal's, and the bare levels the strained film's.", "bare_work_function_eV": 3.88}, "fit": "11 cells of ZrH₂(101) on 7 of LaCd(100), with [10-1] along [011], in 106.8 Å² and 174 atoms; the film is strained by +0.2% and −2.5% in the plane and +1.1% along its normal", "values": {"work_of_separation_J_per_m2": 1.76, "shortest_distance_across_A": 2.42, "contact_potential_eV": 1.02}, "standard_errors": {}, "definitions": {"work_of_separation_J_per_m2": "The energy to part the interface into two relaxed slabs, with the film still strained.", "shortest_distance_across_A": "The shortest distance between an atom of the substrate and one of the film.", "contact_potential_eV": "The film's work function less the substrate's, on the bare faces that join."}, "search": ["the learned potential PET-MAD, with D3's dispersion, relaxed 32 placings of 2 pairs of endings, and has a work of separation of 1.72 J/m² for this one", "LaCd ends, before relaxing and in one cell of its face, in La, Cd at 2.0 Å", "ZrH₂ ends, before relaxing and in one cell of its face, in H, Zr at 0.7 Å, H at 1.4 Å, H at 2.8 Å"], "other_endings": ["in the same DFT with LaCd ending in Cd, La at 2.0 Å, which ranks 0.20 J/m² behind: contact potential −0.05 eV and work of separation 1.54 J/m², with a bare work function of 3.93 eV for LaCd and H–Cd nearest across (its joined cell's furthest atom, of Cd, moved 0.43 Å)"], "bonding": "shortest distance across 2.42 Å (H–La, the film's atom first); contacts within 1.17 times their covalent radii and 0.7 Å of both atoms' shortest: H–La 9.4 per nm² at 2.42–2.77 Å, Zr–La 3.7 per nm² at 3.11–3.19 Å", "structure": {"cell_A": [[3.905, 3.905, 0.0], [-15.621, 11.716, 0.0], [0.0, 0.0, 35.84]], "symbols": "Cd La Cd La Cd La Cd La Cd La Cd La Cd La Cd La Cd La Cd La Cd La Cd La Cd La Cd La Cd La Cd La Cd La Cd La Cd La Cd La Cd La H Zr H H Zr H H Zr H H Zr H H Zr H H Zr H H Zr H H Zr H H Zr H H Zr H H Zr H H Zr H H Zr H H Zr H H Zr H H Zr H H Zr H H Zr H H Zr H H Zr H H Zr H H Zr H H Zr H H Zr H H Zr H H Zr H H Zr H H Zr H H Zr H H Zr H H Zr H H Zr H H Zr H H Zr H H Zr H H Zr H H Zr H H Zr H H Zr H H Zr H H Zr H H Zr H H Zr H H Zr H", "substrate_atoms": 42, "positions_from_the_learned_potential_A": [[-9.76, 13.66, 6.98], [-11.71, 11.71, 8.8], [-9.76, 13.67, 10.76], [-11.67, 11.75, 12.73], [-9.61, 13.73, 14.75], [-11.69, 12.02, 16.69], [-5.85, 9.75, 6.98], [-7.81, 7.8, 8.8], [-5.85, 9.76, 10.76], [-7.85, 7.77, 12.69], [-5.96, 9.67, 14.58], [-7.97, 7.66, 16.55], [-9.76, 9.75, 6.98], [-7.81, 11.71, 8.8], [-9.76, 9.76, 10.76], [-7.82, 11.73, 12.71], [-9.82, 9.83, 14.72], [-7.7, 11.6, 16.65], [-1.95, 5.85, 6.98], [-3.9, 3.9, 8.8], [-1.95, 5.86, 10.76], [-3.87, 3.95, 12.73], [-1.9, 6.02, 14.75], [-3.62, 3.94, 16.69], [-5.85, 5.85, 6.98], [-3.9, 7.8, 8.8], [-5.85, 5.86, 10.76], [-3.89, 7.8, 12.71], [-5.79, 5.8, 14.72], [-4.03, 7.93, 16.66], [-13.66, 13.66, 6.98], [-11.71, 15.61, 8.8], [-13.66, 13.67, 10.76], [-11.7, 15.58, 12.68], [1.89, 1.94, 14.58], [3.8, 3.88, 16.58], [-1.95, 1.94, 6.98], [0.0, 3.9, 8.8], [-1.95, 1.95, 10.76], [-0.05, 3.93, 12.68], [-1.97, 1.89, 14.59], [-0.04, 3.8, 16.57], [-13.16, 12.45, 28.86], [-11.82, 13.78, 27.97], [-14.35, 11.25, 27.29], [-11.65, 13.95, 25.93], [-14.18, 11.42, 25.16], [-12.82, 12.79, 24.45], [-14.06, 11.57, 23.1], [-12.69, 12.94, 22.4], [-11.32, 14.3, 21.64], [-12.55, 13.04, 20.3], [1.33, 2.02, 19.41], [-13.69, 11.78, 18.61], [-9.96, 13.16, 28.86], [-12.53, 10.59, 27.97], [-11.15, 11.96, 27.29], [-12.36, 10.76, 25.93], [-10.99, 12.13, 25.16], [-9.62, 13.5, 24.45], [-10.87, 12.26, 23.11], [-9.5, 13.63, 22.43], [-12.04, 11.08, 21.7], [-9.39, 13.73, 20.37], [-11.17, 14.4, 19.57], [-10.6, 12.48, 18.8], [-10.67, 9.96, 28.86], [-9.33, 11.3, 27.97], [-7.96, 12.67, 27.29], [-9.16, 11.47, 25.93], [-11.7, 8.94, 25.16], [-10.33, 10.3, 24.45], [-11.56, 9.06, 23.11], [-10.19, 10.42, 22.42], [-8.83, 11.79, 21.67], [-10.08, 10.53, 20.34], [-11.91, 11.17, 19.69], [-11.36, 9.34, 18.69], [-7.48, 10.67, 28.86], [-10.04, 8.1, 27.97], [-8.67, 9.48, 27.29], [-9.87, 8.27, 25.93], [-8.5, 9.65, 25.16], [-7.14, 11.01, 24.45], [-8.34, 9.79, 23.09], [-6.97, 11.15, 22.37], [-9.52, 8.61, 21.59], [-6.85, 11.29, 20.26], [-8.74, 11.92, 19.64], [-8.06, 10.16, 18.65], [-8.19, 7.48, 28.86], [-6.85, 8.81, 27.97], [-5.47, 10.19, 27.29], [-6.68, 8.98, 25.93], [-5.31, 10.36, 25.16], [-7.85, 7.82, 24.45], [-5.14, 10.52, 23.08], [-7.69, 7.98, 22.34], [-6.32, 9.34, 21.55], [-7.52, 8.13, 20.21], [-9.39, 8.78, 19.49], [-8.68, 6.96, 18.69], [-4.99, 8.19, 28.86], [-3.65, 9.52, 27.97], [-6.18, 6.99, 27.29], [-7.39, 5.79, 25.93], [-6.02, 7.16, 25.16], [-4.65, 8.53, 24.45], [-5.88, 7.32, 23.09], [-4.52, 8.69, 22.37], [-7.05, 6.14, 21.6], [-4.36, 8.8, 20.26], [-6.15, 9.5, 19.39], [-5.49, 7.58, 18.65], [-5.7, 4.99, 28.86], [-4.36, 6.32, 27.97], [-2.99, 7.7, 27.29], [-4.19, 6.5, 25.93], [-2.82, 7.87, 25.16], [-5.36, 5.33, 24.45], [-2.7, 8.01, 23.1], [-5.24, 5.48, 22.42], [-3.87, 6.83, 21.67], [-5.11, 5.57, 20.34], [-6.87, 6.25, 19.49], [-2.4, 8.19, 18.7], [-2.51, 5.7, 28.86], [-1.17, 7.04, 27.97], [-3.7, 4.5, 27.29], [-1.0, 7.21, 25.93], [-3.53, 4.68, 25.16], [-2.17, 6.04, 24.45], [-3.4, 4.8, 23.11], [-2.03, 6.16, 22.43], [-4.58, 3.62, 21.7], [-1.92, 6.26, 20.37], [-3.72, 6.91, 19.64], [-3.16, 5.04, 18.79], [-3.22, 2.51, 28.86], [-1.88, 3.84, 27.97], [-0.5, 5.22, 27.29], [-1.71, 4.01, 25.93], [-0.34, 5.39, 25.16], [-2.88, 2.85, 24.45], [-0.18, 5.51, 23.1], [-2.72, 2.97, 22.4], [-1.36, 4.34, 21.64], [-2.61, 3.1, 20.3], [-4.47, 3.74, 19.69], [0.05, 5.87, 18.61], [-0.02, 3.22, 28.86], [1.32, 4.55, 27.97], [-1.21, 2.02, 27.29], [1.49, 4.72, 25.93], [-1.05, 2.19, 25.16], [0.32, 3.56, 24.45], [-0.88, 2.34, 23.08], [0.49, 3.71, 22.34], [1.84, 5.08, 21.55], [0.65, 3.86, 20.22], [-1.25, 4.48, 19.57], [-0.55, 2.71, 18.66], [3.17, 3.93, 28.86], [0.61, 1.35, 27.97], [1.98, 2.73, 27.29], [0.78, 1.53, 25.93], [2.15, 2.9, 25.16], [-0.39, 0.36, 24.45], [2.3, 3.07, 23.08], [-0.24, 0.53, 22.34], [1.13, 1.88, 21.55], [-0.08, 0.68, 20.22], [1.99, 5.26, 19.4], [2.69, 3.38, 18.65]], "relaxed_positions_A": [[-9.76, 13.66, 6.98], [-11.71, 11.71, 8.8], [-9.76, 13.67, 10.76], [-11.71, 11.74, 12.75], [-9.71, 13.67, 14.65], [-11.73, 11.86, 16.63], [-5.85, 9.75, 6.98], [-7.81, 7.8, 8.8], [-5.85, 9.76, 10.76], [-7.84, 7.78, 12.73], [-5.92, 9.7, 14.63], [-7.89, 7.73, 16.54], [-9.76, 9.75, 6.98], [-7.81, 11.71, 8.8], [-9.76, 9.76, 10.76], [-7.78, 11.72, 12.73], [-9.77, 9.84, 14.67], [-7.71, 11.67, 16.6], [-1.95, 5.85, 6.98], [-3.9, 3.9, 8.8], [-1.95, 5.86, 10.76], [-3.88, 3.91, 12.75], [-1.95, 5.91, 14.65], [-3.76, 3.89, 16.63], [-5.85, 5.85, 6.98], [-3.9, 7.8, 8.8], [-5.85, 5.86, 10.76], [-3.9, 7.84, 12.73], [-5.78, 5.85, 14.66], [-3.95, 7.92, 16.61], [-13.66, 13.66, 6.98], [-11.71, 15.61, 8.8], [-13.66, 13.67, 10.76], [-11.71, 15.61, 12.71], [1.93, 1.95, 14.62], [3.83, 3.92, 16.56], [-1.95, 1.94, 6.98], [0.0, 3.9, 8.8], [-1.95, 1.95, 10.76], [-0.01, 3.9, 12.71], [-1.96, 1.92, 14.62], [0.01, 3.83, 16.56], [-13.18, 12.41, 28.84], [-11.84, 13.75, 27.95], [-14.37, 11.22, 27.27], [-11.67, 13.92, 25.91], [-14.2, 11.39, 25.13], [-12.84, 12.76, 24.43], [-14.04, 11.56, 23.07], [-12.67, 12.95, 22.36], [-11.31, 14.31, 21.61], [-12.54, 13.04, 20.28], [1.31, 2.01, 19.45], [-13.72, 11.82, 18.59], [-9.98, 13.12, 28.84], [-12.55, 10.55, 27.95], [-11.17, 11.93, 27.27], [-12.38, 10.73, 25.91], [-11.01, 12.1, 25.13], [-9.64, 13.47, 24.43], [-10.85, 12.26, 23.08], [-9.48, 13.64, 22.38], [-12.02, 11.09, 21.67], [-9.38, 13.72, 20.3], [-11.17, 14.41, 19.56], [-10.61, 12.48, 18.78], [-10.69, 9.93, 28.84], [-9.35, 11.26, 27.95], [-7.98, 12.64, 27.27], [-9.18, 11.44, 25.91], [-11.72, 8.91, 25.13], [-10.35, 10.27, 24.43], [-11.55, 9.06, 23.08], [-10.17, 10.43, 22.37], [-8.81, 11.79, 21.65], [-10.08, 10.54, 20.29], [-11.92, 11.17, 19.66], [-11.33, 9.33, 18.69], [-7.5, 10.64, 28.84], [-10.06, 8.07, 27.95], [-8.69, 9.44, 27.27], [-9.89, 8.24, 25.91], [-8.52, 9.62, 25.13], [-7.16, 10.98, 24.43], [-8.34, 9.79, 23.07], [-6.96, 11.16, 22.34], [-9.5, 8.61, 21.57], [-6.85, 11.28, 20.26], [-8.72, 11.91, 19.62], [-8.04, 10.12, 18.61], [-8.21, 7.44, 28.84], [-6.87, 8.78, 27.95], [-5.49, 10.15, 27.27], [-6.7, 8.95, 25.91], [-5.33, 10.33, 25.13], [-7.87, 7.79, 24.43], [-5.14, 10.51, 23.06], [-7.67, 7.99, 22.33], [-6.3, 9.35, 21.54], [-7.54, 8.11, 20.23], [-9.4, 8.76, 19.49], [-8.71, 6.94, 18.68], [-5.01, 8.15, 28.84], [-3.67, 9.49, 27.95], [-6.2, 6.96, 27.27], [-7.41, 5.76, 25.91], [-6.04, 7.13, 25.13], [-4.67, 8.5, 24.43], [-5.86, 7.31, 23.07], [-4.49, 8.7, 22.34], [-7.04, 6.16, 21.58], [-4.37, 8.8, 20.26], [-6.17, 9.48, 19.43], [-5.53, 7.6, 18.61], [-5.72, 4.96, 28.84], [-4.38, 6.29, 27.95], [-3.01, 7.67, 27.27], [-4.21, 6.47, 25.91], [-2.84, 7.84, 25.13], [-5.38, 5.3, 24.43], [-2.68, 8.01, 23.08], [-5.22, 5.48, 22.37], [-3.86, 6.84, 21.65], [-5.11, 5.57, 20.29], [-6.89, 6.25, 19.49], [-2.42, 8.23, 18.7], [-2.53, 5.67, 28.84], [-1.19, 7.0, 27.95], [-3.72, 4.47, 27.27], [-1.02, 7.18, 25.91], [-3.55, 4.65, 25.13], [-2.19, 6.01, 24.43], [-3.39, 4.8, 23.08], [-2.02, 6.18, 22.38], [-4.56, 3.63, 21.67], [-1.93, 6.27, 20.3], [-3.74, 6.93, 19.62], [-3.17, 5.04, 18.77], [-3.24, 2.47, 28.84], [-1.9, 3.81, 27.95], [-0.52, 5.18, 27.27], [-1.73, 3.98, 25.91], [-0.36, 5.36, 25.13], [-2.9, 2.82, 24.43], [-0.18, 5.53, 23.07], [-2.7, 2.99, 22.36], [-1.34, 4.35, 21.61], [-2.61, 3.11, 20.28], [-4.48, 3.74, 19.65], [0.08, 5.84, 18.59], [-0.04, 3.18, 28.84], [1.3, 4.52, 27.95], [-1.23, 1.99, 27.27], [1.47, 4.69, 25.91], [-1.07, 2.16, 25.13], [0.3, 3.53, 24.43], [-0.88, 2.35, 23.06], [0.5, 3.72, 22.33], [1.87, 5.08, 21.55], [0.63, 3.85, 20.24], [-1.24, 4.48, 19.55], [-0.54, 2.68, 18.66], [3.15, 3.89, 28.84], [0.59, 1.32, 27.95], [1.96, 2.7, 27.27], [0.76, 1.5, 25.91], [2.13, 2.87, 25.13], [-0.41, 0.33, 24.43], [2.31, 3.06, 23.06], [-0.22, 0.54, 22.33], [1.14, 1.9, 21.55], [-0.09, 0.66, 20.24], [1.99, 5.24, 19.45], [2.65, 3.39, 18.65]], "largest_force_eV_per_A": 0.049}, "run_times": ["structure search with the learned potential PET-MAD and D3 (174 atoms): 255 s on 16 vCPUs (Intel Xeon).", "r²SCAN+rVV10 relaxation of a slab in our DFT code, 2 runs (132 to 174 atoms): 184 to 607 s each on 16 vCPUs (AMD EPYC).", "r²SCAN+rVV10 single point of a slab in our DFT code, 2 runs (132 to 174 atoms): 56 to 256 s each on 16 vCPUs (AMD EPYC).", "r²SCAN+rVV10 relaxation of a slab in our DFT code, 3 runs (42 to 174 atoms): 435 to 2,830 s each on 16 vCPUs (AMD EPYC).", "r²SCAN+rVV10 single point of a slab in our DFT code, 3 runs (42 to 174 atoms): 220 to 1,388 s each on 16 vCPUs (AMD EPYC, Intel Xeon)."]}